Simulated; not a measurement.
{"material": "amorphous SiO₂/largely crystalline HfO₂ with an oxide layer of 50% Dy and 50% Nd", "family": "dipole layers between amorphous silica and largely crystalline hafnia", "design": {"dopant": "Dy", "codopant": "Nd", "share": 50}, "added_cations_1e14_per_cm2": {"Dy": 3.63, "Nd": 3.63}, "method": "Learned potentials made this structure. NEP89 quenched the two films, and PET-MAD relaxed them, and then, with every mass set to 25 u, melted the middle of the stack at 5000 K, held it at 3200 K for 4.5 ps, cooled it to 1400 K in 9 ps and then to 100 K, and relaxed it. r²SCAN in our DFT code at 500 eV (PAW, Γ point, dipole correction) then relaxed it for up to 12 steps, towards 0.12 eV/Å. Atoms tagged 0 stayed where the potentials put them, and those tagged 2 moved as one body. The undoped stacks' and crystalline oxides' values were calculated beforehand in our DFT code, with the same PAW files. A threshold shift is the vacuum step of a blank, which is the same stack with a layer of HfO₂, less this stack's. The learned potential is poor for open 4f shells, so it melted Y in place of Dy, and only the DFT relaxation tells the two apart. There Dy is trivalent, with its 4f electrons held in the core, so their levels are left out of the gap. The learned potential is poor for open 4f shells, so it melted La in place of Nd, and only the DFT relaxation tells the two apart. There Nd is trivalent, with its 4f electrons held in the core, so their levels are left out of the gap.", "check_against_measurements": "This method missed its check: for six elements, differences between mean shifts were 0.32 V off, where 0.25 was allowed and predicting no change gives 0.44. That supports a large change's direction, and not its size. The other quantities are unchecked. Measured with Dy alone, in other stacks: about −0.25 V from a 1 nm cap, of which an unknown share reached the interface (Van Elshocht et al., Journal of Vacuum Science and Technology B 27, 209, 2009). No measured shift was compared for Nd.", "limits": "There is no silicon channel, gate metal or fixed charge, and the layer was put at the interface by hand. The potentials have no explicit long-range electrostatics. PET-MAD's energies favour large dipoles more than r²SCAN's do, so it probably exaggerates differences between layers. The slab's free faces can set its gap. The melt's height is fixed by an assumed volume for each oxide, which the added thickness mostly repeats.", "note": "This is one small glass. Its step scatters from glass to glass by 0.6 to 1.2 V, depending on the layer, so only the mean of many is a prediction. A state's shares are as our DFT code divides it among the atoms, and another division would give other shares.", "caution": "Some of these results are doubtful; see the notes after them.", "zero_of_the_shifts": "The blank only adds HfO₂ to HfO₂, which should shift nothing, yet its vacuum step lies 0.26 ± 0.05 V from that of the stack with no layer, for an unknown cause. So the zero of these shifts is unsure by about that much, and those from the blank were mostly more negative than the measured ones.", "threshold_shift_of_all_cells_V": {"mean": -0.592, "standard_error": 0.069, "cells": 128, "mean_from_the_stack_with_no_layer": -0.327}, "r2SCAN": {"vacuum_step_hafnia_less_silica_eV": -2.115, "slab_gap_eV": 3.682, "highest_filled_state_shares": {"O": 0.96, "Si": 0.02, "Hf": 0.0, "Nd": 0.01, "Dy": 0.01}, "lowest_empty_state_shares": {"O": 0.44, "Si": 0.0, "Hf": 0.36, "Nd": 0.19, "Dy": 0.01}, "threshold_shift_V": 1.381, "largest_force_left_eV_per_angstrom": 0.092, "dopants": {"Dy": {"effective_coordination_number": 4.92, "oxygen_bond_angstrom": 2.237, "share_of_its_oxygens_on_Si": 0.32, "share_of_its_oxygens_on_Hf": 0.74}, "Nd": {"effective_coordination_number": 5.89, "oxygen_bond_angstrom": 2.408, "share_of_its_oxygens_on_Si": 0.32, "share_of_its_oxygens_on_Hf": 0.84}}, "Si_O_Si_bridges": 41, "oxygens_on_one_Si": 14, "O_O_bonds": 0}, "structure_from_the_learned_potentials": {"cell_angstrom": [10.5, 10.5, 30.0], "elements": "O O Si O O O O O O O Si O O O Si Si O O Si Si O O Si Si O O Si O Si Si O Si Si Si Si Si O Si Si O Si O Si O O O O O Si O O O O O O Si O O O O O O O Si O O Si O O O O O O Hf Hf Hf O O O Hf O O O O O Hf O O O Hf Hf Hf O O O Hf O O O O O Hf O O O O O O O Hf O O O O Hf O Hf O O Hf Hf O O O Hf O O O O O Hf O Hf Hf Hf Hf O Hf O O O Hf O Hf O Nd O O Dy O O O O Dy O Nd O Dy O Nd Dy O O Nd", "tags": "10100010110100101111011010000011100011111111101011110000100000100001011122112221211122111112122221211212212122121111121221112222222111121112222111111111111111111111", "positions_angstrom": [[8.593, 8.613, 10.381], [10.096, 2.97, 6.38], [1.069, 10.399, 11.623], [10.276, 7.886, 8.503], [8.275, 9.634, 7.86], [0.673, 5.413, 7.622], [8.397, 5.369, 10.462], [6.567, 9.819, 5.715], [1.217, 6.432, 10.073], [2.912, 2.164, 13.902], [7.968, 6.648, 6.729], [7.122, 6.373, 13.193], [10.433, 0.871, 7.925], [6.603, 4.826, 8.721], [6.223, 4.963, 13.132], [10.237, 1.318, 6.37], [2.744, 10.186, 15.463], [9.941, 9.376, 18.812], [9.209, 1.534, 11.803], [1.645, 5.18, 11.004], [8.426, 7.992, 5.873], [3.658, 2.256, 11.386], [7.345, 7.797, 13.846], [3.906, 7.888, 8.279], [4.56, 7.947, 12.355], [9.047, 0.356, 5.746], [1.273, 0.52, 8.756], [5.052, 3.951, 6.899], [8.095, 9.594, 6.247], [8.754, 8.41, 8.812], [6.069, 4.659, 11.51], [5.161, 8.108, 10.895], [3.121, 2.751, 9.953], [2.573, 0.771, 6.216], [4.541, 2.48, 7.35], [5.128, 10.182, 6.38], [2.573, 0.042, 12.281], [3.546, 1.334, 12.668], [7.621, 9.557, 11.237], [7.736, 9.095, 12.835], [6.776, 5.438, 10.254], [6.092, 9.463, 10.821], [5.413, 1.882, 17.292], [2.724, 4.302, 10.123], [2.122, 5.58, 12.462], [2.347, 10.496, 7.651], [8.986, 1.173, 13.366], [4.578, 6.407, 8.13], [9.392, 4.095, 10.352], [0.284, 4.303, 11.11], [6.165, 6.933, 10.402], [8.691, 2.93, 11.23], [7.896, 7.128, 8.298], [5.435, 1.147, 7.062], [3.135, 2.264, 6.554], [9.962, 4.317, 7.342], [8.179, 0.529, 11.048], [4.354, 2.448, 8.957], [2.32, 7.533, 8.04], [6.473, 6.124, 6.372], [8.878, 5.3, 6.619], [1.109, 0.936, 5.535], [4.018, 8.382, 9.797], [0.96, 6.769, 8.516], [9.624, 3.639, 8.789], [4.681, 8.892, 7.265], [5.628, 5.337, 7.523], [1.858, 1.907, 9.385], [3.78, 10.468, 5.456], [0.232, 9.497, 12.671], [7.086, 3.773, 13.783], [1.132, 9.993, 10.028], [5.724, 5.63, 22.533], [6.979, 2.128, 24.115], [0.222, 5.845, 20.267], [8.377, 8.049, 19.265], [8.448, 5.632, 22.72], [5.725, 2.129, 22.532], [5.687, 0.379, 24.489], [1.241, 3.904, 17.427], [5.686, 7.385, 24.489], [1.582, 0.537, 20.236], [1.491, 2.999, 19.246], [1.116, 1.812, 16.833], [0.432, 3.881, 24.481], [9.564, 7.38, 23.008], [5.704, 1.261, 18.74], [1.633, 7.435, 20.578], [6.747, 7.137, 20.032], [8.028, 3.934, 17.889], [1.878, 8.454, 16.272], [6.982, 9.127, 24.115], [7.011, 4.053, 19.622], [3.2, 2.131, 22.729], [5.728, 9.125, 22.531], [9.562, 3.88, 23.007], [0.433, 0.38, 24.482], [7.89, 7.995, 17.369], [8.449, 9.129, 22.721], [4.405, 3.914, 20.918], [9.377, 6.169, 18.791], [4.312, 7.383, 23.019], [4.593, 8.47, 18.575], [8.129, 7.378, 24.538], [2.874, 3.88, 24.541], [2.4, 3.94, 15.872], [5.686, 3.883, 24.49], [3.911, 2.54, 17.517], [8.127, 3.88, 24.533], [1.724, 9.129, 24.114], [9.917, 3.975, 20.861], [0.432, 7.38, 24.482], [6.768, 2.714, 16.878], [0.179, 9.485, 15.81], [5.649, 5.399, 20.311], [6.174, 8.342, 14.806], [0.104, 2.101, 20.344], [0.475, 5.624, 22.525], [9.666, 7.56, 20.891], [1.726, 5.628, 24.113], [6.981, 5.63, 24.114], [1.97, 8.515, 18.226], [4.321, 7.258, 20.89], [9.854, 4.244, 16.962], [9.563, 0.381, 23.009], [3.197, 9.133, 22.729], [2.873, 0.381, 24.544], [3.198, 5.632, 22.727], [0.472, 2.128, 22.527], [8.129, 0.379, 24.536], [4.313, 0.381, 23.02], [4.629, 0.206, 20.916], [9.473, 9.769, 14.247], [5.463, 8.943, 20.302], [0.678, 9.27, 20.377], [4.314, 3.883, 23.018], [8.773, 7.827, 14.637], [2.887, 1.684, 15.811], [4.569, 5.752, 18.651], [0.474, 9.126, 22.527], [8.445, 2.13, 22.72], [1.726, 2.13, 24.113], [2.872, 7.38, 24.542], [3.076, 7.09, 19.189], [1.636, 5.557, 18.77], [7.206, 1.462, 20.455], [3.536, 7.545, 15.478], [8.435, 0.347, 15.66], [9.828, 0.492, 17.259], [5.03, 1.034, 15.959], [4.938, 0.671, 13.174], [7.248, 9.702, 19.859], [9.124, 2.109, 18.839], [4.276, 9.185, 14.031], [0.29, 1.334, 11.542], [6.847, 1.718, 14.402], [0.988, 6.69, 15.88], [2.832, 5.569, 14.429], [9.572, 0.416, 20.955], [5.752, 7.101, 16.872], [9.356, 6.528, 16.458], [7.397, 5.424, 16.804], [4.889, 5.189, 14.002], [3.545, 1.999, 19.862]]}, "structure_after_r2SCAN": {"cell_angstrom": [10.5, 10.5, 30.0], "elements": "O O Si O O O O O O O Si O O O Si Si O O Si Si O O Si Si O O Si O Si Si O Si Si Si Si Si O Si Si O Si O Si O O O O O Si O O O O O O Si O O O O O O O Si O O Si O O O O O O Hf Hf Hf O O O Hf O O O O O Hf O O O Hf Hf Hf O O O Hf O O O O O Hf O O O O O O O Hf O O O O Hf O Hf O O Hf Hf O O O Hf O O O O O Hf O Hf Hf Hf Hf O Hf O O O Hf O Hf O Nd O O Dy O O O O Dy O Nd O Dy O Nd Dy O O Nd", "tags": "10100010110100101111011010000011100011111111101011110000100000100001011122112221211122111112122221211212212122121111121221112222222111121112222111111111111111111111", "positions_angstrom": [[8.578, 8.563, 10.385], [10.096, 2.97, 6.38], [1.069, 10.383, 11.612], [10.276, 7.886, 8.503], [8.275, 9.634, 7.86], [0.673, 5.413, 7.622], [8.374, 5.342, 10.482], [6.567, 9.819, 5.715], [1.218, 6.412, 10.068], [2.914, 2.076, 13.85], [7.968, 6.648, 6.729], [7.134, 6.279, 13.166], [10.433, 0.871, 7.925], [6.603, 4.826, 8.721], [6.185, 4.898, 13.116], [10.237, 1.318, 6.37], [2.728, 10.086, 15.393], [9.87, 9.151, 18.693], [9.187, 1.504, 11.799], [1.628, 5.158, 11.0], [8.426, 7.992, 5.873], [3.728, 2.211, 11.373], [7.363, 7.704, 13.807], [3.906, 7.888, 8.279], [4.542, 7.909, 12.346], [9.047, 0.356, 5.746], [1.273, 0.52, 8.756], [5.052, 3.951, 6.899], [8.095, 9.594, 6.247], [8.754, 8.41, 8.812], [6.01, 4.637, 11.491], [5.149, 8.091, 10.889], [3.135, 2.729, 9.967], [2.573, 0.771, 6.216], [4.541, 2.48, 7.35], [5.128, 10.182, 6.38], [2.594, -0.003, 12.227], [3.589, 1.258, 12.628], [7.614, 9.523, 11.224], [7.723, 9.032, 12.821], [6.758, 5.422, 10.258], [6.079, 9.448, 10.833], [5.359, 1.826, 17.26], [2.722, 4.271, 10.156], [2.106, 5.562, 12.458], [2.347, 10.496, 7.651], [8.904, 1.113, 13.35], [4.578, 6.407, 8.13], [9.377, 4.076, 10.353], [0.265, 4.289, 11.116], [6.16, 6.922, 10.406], [8.682, 2.896, 11.214], [7.896, 7.128, 8.298], [5.435, 1.147, 7.062], [3.135, 2.264, 6.554], [9.962, 4.317, 7.342], [8.208, 0.476, 11.014], [4.354, 2.448, 8.957], [2.32, 7.533, 8.04], [6.473, 6.124, 6.372], [8.878, 5.3, 6.619], [1.109, 0.936, 5.535], [4.012, 8.388, 9.795], [0.96, 6.769, 8.516], [9.624, 3.639, 8.789], [4.681, 8.892, 7.265], [5.628, 5.337, 7.523], [1.864, 1.884, 9.423], [3.78, 10.468, 5.456], [0.24, 9.468, 12.661], [6.993, 3.663, 13.742], [1.091, 9.989, 10.018], [5.64, 5.417, 22.392], [6.894, 1.915, 23.973], [0.15, 5.64, 20.142], [8.284, 7.864, 19.17], [8.363, 5.419, 22.578], [5.64, 1.915, 22.391], [5.602, 0.166, 24.348], [1.221, 3.715, 17.34], [5.601, 7.172, 24.347], [1.511, 0.341, 20.1], [1.457, 2.839, 19.196], [1.096, 1.656, 16.772], [0.348, 3.667, 24.34], [9.479, 7.167, 22.866], [5.609, 1.175, 18.705], [1.572, 7.212, 20.463], [6.674, 6.956, 19.981], [8.032, 3.869, 17.831], [1.862, 8.381, 16.222], [6.896, 8.914, 23.973], [6.96, 3.88, 19.552], [3.115, 1.918, 22.587], [5.643, 8.912, 22.39], [9.477, 3.667, 22.865], [0.348, 0.166, 24.34], [7.818, 7.805, 17.282], [8.364, 8.916, 22.579], [4.309, 3.717, 20.774], [9.238, 5.912, 18.701], [4.227, 7.17, 22.878], [4.562, 8.264, 18.432], [8.044, 7.165, 24.396], [2.789, 3.667, 24.4], [2.37, 3.82, 15.79], [5.601, 3.669, 24.348], [3.844, 2.456, 17.49], [8.042, 3.667, 24.392], [1.639, 8.916, 23.973], [9.839, 3.777, 20.74], [0.347, 7.167, 24.34], [6.726, 2.621, 16.84], [0.162, 9.402, 15.753], [5.575, 5.202, 20.176], [6.195, 8.223, 14.789], [0.062, 1.908, 20.238], [0.39, 5.411, 22.384], [9.606, 7.354, 20.754], [1.641, 5.415, 23.972], [6.896, 5.417, 23.973], [1.916, 8.402, 18.189], [4.23, 7.062, 20.751], [9.847, 4.102, 16.863], [9.478, 0.168, 22.867], [3.112, 8.92, 22.587], [2.788, 0.168, 24.402], [3.113, 5.419, 22.586], [0.387, 1.915, 22.385], [8.044, 0.166, 24.395], [4.228, 0.168, 22.878], [4.486, -0.023, 20.782], [9.449, 9.697, 14.192], [5.392, 8.765, 20.171], [0.639, 9.051, 20.225], [4.229, 3.67, 22.876], [8.797, 7.733, 14.581], [2.874, 1.581, 15.738], [4.527, 5.573, 18.503], [0.389, 8.912, 22.385], [8.36, 1.916, 22.579], [1.641, 1.917, 23.972], [2.787, 7.167, 24.4], [3.02, 6.898, 19.059], [1.56, 5.391, 18.64], [7.215, 1.298, 20.3], [3.557, 7.463, 15.502], [8.395, 0.236, 15.634], [9.787, 0.348, 17.212], [4.992, 0.968, 15.924], [4.976, 0.607, 13.182], [7.166, 9.542, 19.716], [9.039, 1.944, 18.765], [4.324, 9.11, 14.045], [0.282, 1.318, 11.599], [6.829, 1.628, 14.438], [0.988, 6.635, 15.778], [2.802, 5.514, 14.417], [9.482, 0.227, 20.816], [5.704, 6.918, 16.745], [9.337, 6.399, 16.353], [7.369, 5.278, 16.681], [4.885, 5.197, 14.03], [3.483, 1.8, 19.773]]}, "notes_on_the_results": {"known_limit": "Where our DFT code holds a lanthanide's 4f shell in the core, it uses pslibrary's PAW files with an added f projector. That projector was set by agreement with VASP, so a repeat in VASP isn't wholly independent. "}, "run_times": ["melt and quench of 2 cells with the learned potential PET-MAD, 64 runs (164 atoms): 3,372 to 6,911 s each on 4 vCPUs (AMD EPYC).", "r²SCAN relaxation in our DFT code, 128 runs (164 atoms): 130 to 1,704 s each on 16 vCPUs (AMD EPYC, Intel Xeon).", "HSE06 single point in our DFT code, 4 runs (164 atoms): 450 to 790 s each on 16 vCPUs (AMD EPYC)."]}